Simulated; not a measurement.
{"formula": "YAg2Sn2", "space_group": "I4/mmm", "property": "relaxed structure and formation energy", "method": {"name": "r²SCAN", "program": "dft", "known_error": "On alloys and other crystals with few anions or none in our tests, it missed measured formation enthalpies by 0.05 eV per atom and volumes by 1.5% on average. Its competing phases and elements may have used any of our builds. Put on one zero, their energies agreed within 0.13 meV per atom in nine of ten, but about one magnetic run in fifty ended in another state."}, "notes": ["A learned potential took the relaxation's first steps, and DFT finished it. No distortion of lower symmetry was looked for, except any that an order of spins or orbitals brings, so the crystal may be unstable against one.", "The values with spin–orbit coupling rest on a further run, with no atom moved. All the others leave it out.", "The hull is built from a list of measured and predicted phases of these elements, in the same method. Most of those were relaxed by a learned potential and then loosely by DFT, which in a few left the potential's cell as it was.", "In our tests the cohesive energies of 22 transition metals missed by 0.4 eV per atom on average, and a compound carries its elements' errors in proportion.", "The states at the Fermi level are averaged over about 0.1 eV.", "The formation energy is relative to hcp Y (ferromagnetic in r²SCAN, unlike the real metal; the moments lower that metal by about 40 meV per Y atom), fcc Ag and grey Sn.", "Our list of phases has no other structure of this formula, so none was compared.", "r²SCAN puts grey tin, the reference for Sn, about 0.1 eV per atom too far below white tin, the metal (against the real difference in Mehl et al., arXiv:2010.07168). So a metal's formation energy can be about 0.1 eV too high for each Sn atom, as our fit to measured intermetallics also finds, with a wide scatter. That changes its energy above the hull only where elemental Sn is a competing phase."], "structure": {"cell": {"a": 4.365, "c": 12.255}, "sites": [["Y", "2a", 0, 0, 0], ["Ag", "4d", 0, 0.5, 0.25], ["Sn", "4e", 0, 0, 0.3882]], "relaxed_in": "r²SCAN", "before_relaxation": {"source": "a guess, made by putting other elements into a known structure and scaling its cell", "space_group": "I4/mmm", "cell": {"a": 4.509, "c": 11.695}, "sites": [["Y", "2a", 0, 0, 0], ["Ag", "4d", 0, 0.5, 0.25], ["Sn", "4e", 0, 0, 0.3927]]}}, "values": {"formation_energy_eV_per_atom": -0.308, "energy_above_hull_meV_per_atom": 92, "cohesive_energy_eV_per_atom": 3.58, "band_gap_eV": 0.0, "states_at_fermi_level_per_eV_per_atom": 0.23, "unenhanced_sommerfeld_coefficient_mJ_per_K2_per_mol_of_atoms": 0.54, "density_g_per_cm3": 7.71, "volume_Å3_per_atom": 23.35, "magnetic_order": "none", "formation_energy_with_spin_orbit_eV_per_atom": -0.309, "band_gap_with_spin_orbit_eV": 0.0, "states_at_fermi_level_with_spin_orbit_per_eV_per_atom": 0.23, "dimensions_of_bonding": 3, "is_polar": false, "nearest_neighbours_Å": {"Sn–Sn": 2.74, "Ag–Sn": 2.76, "Y–Sn": 3.38}, "neighbours": {"Y": "8 Sn at 3.38 Å and 8 Ag at 3.76 Å", "Ag": "4 Sn at 2.76 Å, 4 Ag at 3.09 Å and 4 Y at 3.76 Å", "Sn": "1 Sn at 2.74 Å, 4 Ag at 2.76 Å and 4 Y at 3.38 Å"}, "lowest_mixture_of_other_formulas": [{"formula": "YAgSn", "space_group": "P6_3mc", "share_of_atoms": 0.6, "formation_energy_eV_per_atom": -0.666, "structure_is_from": "the Materials Project"}, {"formula": "Ag", "share_of_atoms": 0.2}, {"formula": "Sn", "share_of_atoms": 0.2}], "energy_above_that_mixture_meV_per_atom": 92}, "notes_on_the_results": {"notes": ["No lower state came from starting with parallel spins."]}, "run_times": {"relaxation_and_ground_state": ["The learned potential PET-MAD, first guess at the structure, which DFT may not use (5 atoms): 13 s on 4 vCPUs (AMD EPYC).", "r²SCAN single point, 5 runs (5 atoms): from 6 s (72 k-points, spin-polarised) to 8 s (256 k-points, spin-polarised, light settings) on 4 vCPUs (AMD EPYC), summing to 38 s.", "r²SCAN relaxation (5 atoms, 400 k-points, 4 steps): 12 s on 4 vCPUs (AMD EPYC).", "r²SCAN single point with band energies (5 atoms, 400 k-points, bands at 184 k-points): 19 s on 4 vCPUs (AMD EPYC).", "r²SCAN single point with density of states (5 atoms, 147 k-points, 1,176-point k-mesh for the density of states): 12 s on 4 vCPUs (AMD EPYC).", "r²SCAN+SOC single point with density of states (5 atoms, 147 k-points, 1,176-point k-mesh for the density of states): 10 s on 16 vCPUs (AMD EPYC).", "Together these used 8.9 vCPU-minutes."]}}